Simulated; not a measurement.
{"formula": "FeNi9In2", "space_group": "P4/mmm", "property": "Bader charges", "method": {"name": "r²SCAN, with Bader's analysis of the density", "program": "our DFT code", "known_error": "In our tests on over 100 crystals, our DFT code's and VASP's mean charges of an element differed by 0.01 e in the median, and by about 0.3 e at most, in perchlorates, where our DFT code's match a calculation with all the electrons."}, "notes": ["Sites are numbered by element in the order of the structure's list, and are given only where an element's atoms differ by 0.05 e or more.", "A Bader charge is not an oxidation state: in a salt it's usually smaller, and in an alloy it also counts how the atoms share the space.", "Our own script averages the atoms' charges, and gives any maximum of the density on a bond between two like atoms of a non-metal or metalloid to those atoms.", "Electrons between the atoms, as in an electride, count as an atom's unless the density has a maximum there.", "The remaining notes are on the crystal's structure and ground state.", "r²SCAN puts the magnetic metals Cr, Fe and Co too low in energy beside many of their compounds, so one that has been made can seem unstable, most of all where that element is among its competing phases.", "r²SCAN can give a metal moments that are too large, or that the real one lacks, and can choose the wrong order."], "structure": {"cell": {"a": 3.649, "c": 10.868}, "sites": [["Fe", "1a", 0, 0, 0], ["Ni", "1c", 0.5, 0.5, 0], ["Ni", "2e", 0, 0.5, 0.5], ["Ni", "2h", 0.5, 0.5, 0.3287], ["Ni", "4i", 0, 0.5, 0.1515], ["In", "2g", 0, 0, 0.3269]], "relaxed_in": "r²SCAN", "starting_structure": "a guess, made by putting other elements into a known structure and scaling its cell"}, "values": {"mean_charges_e": {"Fe": 0.52, "Ni": -0.18, "In": 0.53}, "charges_of_unlike_sites_e": {"Ni1": -0.13, "Ni2": -0.17, "Ni3": -0.2, "Ni4": -0.18}, "mean_basin_volumes_Å3": {"Fe": 10.2, "Ni": 11.8, "In": 14.0}}, "ground_state": {"method": "r²SCAN", "program": "our DFT code", "energy_above_hull_meV_per_atom": 50, "magnetic_order": "ferromagnetic"}, "run_times": {"this_property": ["Our DFT code, r²SCAN single point with Bader charges (12 atoms, 588 k-points, spin-polarised): 62 s on 16 vCPUs (Intel Xeon)."]}}